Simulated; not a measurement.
{"formula": "SrIn2CrF8", "space_group": "P-1", "property": "Bader charges", "method": {"name": "r²SCAN+U (U = 1 eV on Cr), with Bader's analysis of the density", "program": "our DFT code", "known_error": "In our tests on over 100 crystals, our DFT code's and VASP's mean charges of an element differed by 0.01 e in the median, and by about 0.3 e at most, in perchlorates, where our DFT code's match a calculation with all the electrons."}, "notes": ["A Bader charge is not an oxidation state: in a salt it's usually smaller, and in an alloy it also counts how the atoms share the space.", "Our own script averages the atoms' charges, and gives any maximum of the density on a bond between two like atoms of a non-metal or metalloid to those atoms.", "The remaining notes are on the crystal's structure and ground state.", "In our tests on five chlorides and bromides, the gap in r²SCAN with a U was up to 1.5 eV too narrow. We have tested no fluoride, whose gap may be several eV too narrow.", "r²SCAN+U can choose the wrong magnetic order, or give one to a crystal that really has none."], "caution": "The crystal's structure or ground state is in some doubt; see the notes after the results.", "structure": {"cell": {"a": 5.146, "b": 5.455, "c": 6.455, "alpha": 92.06, "beta": 93.11, "gamma": 92.04}, "sites": [["Sr", "1a", 0, 0, 0], ["In", "2i", 0.4588, 0.5388, 0.7149], ["Cr", "1b", 0, 0, 0.5], ["F", "2i", 0.0931, 0.7363, 0.681], ["F", "2i", 0.1593, 0.23, 0.7161], ["F", "2i", 0.2976, 0.606, 0.0378], ["F", "2i", 0.3789, 0.1013, 0.2281]], "relaxed_in": "r²SCAN+U (U = 1 eV on Cr)", "starting_structure": "a calculated one from the Alexandria database"}, "values": {"mean_charges_e": {"Sr": 1.73, "In": 1.54, "Cr": 1.56, "F": -0.8}, "mean_basin_volumes_Å3": {"Sr": 16.3, "In": 17.8, "Cr": 12.5, "F": 14.5}}, "ground_state": {"method": "r²SCAN+U", "program": "our DFT code", "energy_above_hull_meV_per_atom": 79, "magnetic_order": "ferromagnetic", "kind_of_order_is_decided_in_this_method": false}, "notes_on_the_results": {"notes": ["The remaining notes are on the crystal's structure and ground state.", "The magnetic order is undecided, since the lowest states are too close to rank with confidence."]}, "run_times": {"this_property": ["Our DFT code, r²SCAN+U single point with Bader charges (12 atoms, 210 k-points, spin-polarised): 30 s on 16 vCPUs (AMD EPYC)."]}}